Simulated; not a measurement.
{"formula": "NaMgGaF6", "space_group": "P-31c", "property": "electric field gradients and quadrupole couplings", "method": {"name": "r²SCAN", "program": "dft", "known_error": "In our tests on 74 crystals, 83 quadrupole couplings of various elements lay typically 10% from the measured ones, and within 25% four times in five, though small ones can be far off."}, "notes": ["The gradients are for atoms at rest. Vzz is the tensor's principal value of largest size. A coupling is the size of eQVzz/h, for the isotope's tabulated quadrupole moment Q (Stone, IAEA, INDC(NDS)-0833, 2021).", "The remaining notes are on the crystal's structure and ground state.", "The gap of a halide in r²SCAN is typically 25 to 35% too narrow, by our tests."], "values": {"sites": {"Na": {"Vzz_1e21_V_per_m2": -0.082, "asymmetry": 0.0, "isotope": "23Na", "quadrupole_coupling_size_MHz": 0.207, "highest_NQR_line_MHz": 0.104}, "Mg": {"Vzz_1e21_V_per_m2": 0.69, "asymmetry": 0.0, "isotope": "25Mg", "quadrupole_coupling_size_MHz": 3.3, "highest_NQR_line_MHz": 0.99}, "Ga": {"Vzz_1e21_V_per_m2": 1.61, "asymmetry": 0.0, "Vzz_axis": "along c", "isotope": "69Ga", "quadrupole_coupling_size_MHz": 6.67, "highest_NQR_line_MHz": 3.33}, "F": {"Vzz_1e21_V_per_m2": 7.78, "asymmetry": 0.6}}}, "structure": {"cell": {"a": 5.147, "c": 9.639}, "sites": [["Na", "2b", 0, 0, 0], ["Mg", "2c", "1/3", "2/3", 0.25], ["Ga", "2d", "2/3", "1/3", 0.25], ["F", "12i", 0.0133, 0.3712, 0.6422]], "relaxed_in": "r²SCAN", "starting_structure": "a calculated one from the Alexandria database"}, "ground_state": {"method": "r²SCAN", "program": "dft", "energy_above_hull_meV_per_atom": 4, "magnetic_order": "none"}, "notes_on_the_results": {"notes": ["By Löwdin's projections, Ga's p orbital along the axis of Vzz holds 0.35 electrons, and the two across it 0.39 each on average. These counts move charge from anions to cations, so they compare only between sites with like neighbours, and to about 0.03 electron. In our tests an imbalance of under 0.2 electron followed the gradient poorly."]}, "run_times": {"this_property": ["r²SCAN single point with electric field gradients (18 atoms, 196 k-points): 15 s on 4 vCPUs (Intel Xeon).", "r²SCAN single point (18 atoms, 196 k-points): 20 s on 4 vCPUs (Intel Xeon).", "Together these used 2.3 vCPU-minutes."]}}